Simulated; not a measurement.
{"formula": "Er5Co2Te2", "space_group": "Cmcm", "property": "magnetic ordering temperature, exchange couplings and magnons", "method": {"name": "r²SCAN linear response, with a classical Monte Carlo", "program": "Our DFT code and UppASD 6.0.2"}, "notes": ["The spins are turned slightly, with all the electrons free to relax, and the energy is mapped on E = −Σ J e·e over pairs of unit vectors, so a positive J favours parallel spins.", "The response is on a k-mesh of 324 points, with 192 empty bands and a smearing of 0.1 eV.", "The Curie–Weiss temperature is much rougher than an ordering temperature, and can have the wrong sign where couplings compete.", "A coupling's neighbours are the number of such pairs that an atom of its first site has, on average.", "An element's sites are numbered as they come in the structure.", "The values leave out spin–orbit coupling.", "The remaining notes are on the crystal's structure and ground state.", "Er is calculated as trivalent, with its 4f electrons held in the core, so their moment and levels are left out. Its PAW file is pslibrary's, regenerated with an added f projector that was set by agreement with VASP.", "r²SCAN can give a metal moments that are too large, or that the real one lacks, and can choose the wrong order."], "caution": "Some of these results are doubtful; see the notes after them.", "values": {"curie_temperature_without_4f_moments_K": 150, "mean_field_temperature_without_4f_moments_K": 318, "curie_weiss_temperature_without_4f_moments_K": 318, "model_keeps_the_order": true, "magnon_bandwidth_meV": 348, "mean_spins_within_spheres_μB": {"Co1": 0.96, "Co2": 1.03}, "chief_couplings": [{"pair": "Co1–Co2", "distance_Å": 2.36, "neighbours": 2, "J_meV": 35.3}, {"pair": "Co1–Co2", "distance_Å": 5.98, "neighbours": 2, "J_meV": 5.4}, {"pair": "Co1–Co2", "distance_Å": 6.16, "neighbours": 1, "J_meV": 2.4}, {"pair": "Co1–Co2", "distance_Å": 8.22, "neighbours": 2, "J_meV": 0.7}, {"pair": "Co1–Co1", "distance_Å": 3.89, "neighbours": 2, "J_meV": -6.3}, {"pair": "Co2–Co2", "distance_Å": 3.89, "neighbours": 2, "J_meV": -1.4}]}, "structure": {"cell": {"a": 3.887, "b": 15.012, "c": 14.832}, "sites": [["Er", "4c", 0, 0.1055, 0.25], ["Er", "8f", 0, 0.2418, 0.6317], ["Er", "8f", 0, 0.4627, 0.1254], ["Co", "4c", 0, 0.3238, 0.25], ["Co", "4c", 0, 0.9132, 0.25], ["Te", "8f", 0, 0.119, 0.0381]], "relaxed_in": "r²SCAN", "starting_structure": "a calculated one from the Materials Project"}, "ground_state": {"method": "r²SCAN", "program": "our DFT code", "energy_above_hull_meV_per_atom": 0, "magnetic_order_without_4f_moments": "ferrimagnetic", "kind_of_order_is_decided_in_this_method": false}, "notes_on_the_results": {"notes": ["In this calculation it is a metal. The moments on Er1 (0.15 μB), Er2 (0.10 μB) and Er3 (0.12 μB) count as induced, and not as spins. The 4f spins of Er are left out, since those electrons are held in the core. So these results are for the other spins alone. In the real crystal the 4f spins couple to those, which can change the order, its temperature and its magnons, most where the other spins' own couplings are weak.", "All of one atom's couplings add up to: Co1 +74.3, Co2 +89.7 meV. The model fades them out between 7 and 14 Å, and each sum is of the faded ones, though the chief couplings are given whole.", "In the model this order is stable against every small turn, so no spiral, canting or other order lies lower.", "Moments this small change their size as they turn, which the model leaves out, so the temperatures may be wrong by a factor of two or more.", "The magnons are from linear spin-wave theory without anisotropy, and the stiffness D of ħω = Dq² is 5620 meV Å², the geometric mean of three principal values that run from 4500 to 7400. That is an exchange stiffness A of 1.2 pJ/m. The stiffness is for the crystal's own net moment, which is 0.06 times the sum of the model's spins. With the two so far apart, neither stiffness is given as a value. The higher magnons would be broadened by the electrons' spin flips. The model holds these small moments at a fixed size, so its magnons may be far off.", "The remaining notes are on the crystal's structure and ground state.", "The magnetic order is undecided, since the lowest states are too close to rank with confidence.", "A further run with spin–orbit coupling ended with markedly other moments than the ground state's, which may or may not be the coupling's doing."]}, "run_times": {"this_property": ["Our DFT code, r²SCAN single point (18 atoms, 48 k-points, spin-polarised, light settings): 42 s on 4 vCPUs (AMD EPYC).", "Our DFT code, r²SCAN single point with exchange couplings (18 atoms, 324 k-points, spin-polarised): 56 min on 32 vCPUs (AMD EPYC).", "UppASD, classical Heisenberg Monte Carlo temperature scan with the model's ground state and spin waves (4 spins and 194 couplings per cell, supercells of some thousands of spins): 32 s on 16 vCPUs (AMD EPYC).", "Together these used 30 vCPU-hours."]}}